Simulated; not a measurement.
{"material": "WSSe (S–W–Se from the bottom) on WSSe (Se–W–S from the bottom), parallel, at −2% biaxial strain", "series": ["WSSe (S–W–Se from the bottom) on WSSe (Se–W–S from the bottom), parallel: the biaxial strain changes"], "method": "Plane-wave PAW DFT in VASP, with static nuclei and a dipole correction, for a free-standing stack. It's relaxed in r²SCAN+rVV10 at 380 eV and 12×12 k-points, and again in each of rev-vdW-DF2, optB86b-vdW and LDA, on that method's own lattice. The lattice is the lone layer's, with the stated strain (positive is tensile). HSE06-D3(BJ) gives single points on the r²SCAN+rVV10 structures, at 350 eV and 9×9 k-points. Levels are generalised Kohn–Sham ones, on the mesh and the lines of symmetry, or for HSE06 on its mesh and at the main method's edges and valleys. Spin–orbit coupling is left out unless it's named, and starts with spin were tried in r²SCAN+rVV10. Each layer's type of structure is assumed, and it may never have been made in that form. The whole upper layer is shifted along the cell's long diagonal, and at each shift only its mean place in the plane is held. Each stacking keeps its symmetry, which in the hollows is threefold. Barriers and stresses are read from a Fourier series through those energies and slopes. Real bilayers switch by moving their walls, so the barrier gives no coercive field. The FFT grids are set by hand, so that compared runs share them, and VASP warns wherever one is under its accurate size.", "definitions": "In the eclipsed stacking the facing anions lie over each other, and the hollow ones are a third and two thirds of the cell's long diagonal from it. A stacking's letters are its planes' sites from the bottom, with capitals for the anions and a space between layers. Two layers are parallel if the sites run the same way from the first plane of each to its second. The binding energy is against the layers alone on the same lattice, per area of one interface, and a spacing is between the facing planes of atoms. The potential's step is the electrostatic potential in the vacuum above less that below, and so is positive where the dipole points up. An electron's vacuum level is that much higher below than above. The polarisation is the dipole per area, which is ε₀ times the step. The moved electrons are those that cross the middle of a gap as the layers are put together.", "known_errors": ["Against measurements, r²SCAN+rVV10's mean absolute error, as a share of their mean, is 16% for the steps of BN's and four dichalcogenides' parallel stacks of 2 to 6 layers (chiefly Wang et al., arXiv:2108.07659, and Cao et al., arXiv:2407.20303; 14 values, mostly too low; 18% in changes between like cases, with 13 of 16 the right way; mark met); 2.8% for a BN bilayer's steps up to 1.7 GPa (arXiv:2609.30491; 5 values, mostly too high; 13% in changes between like cases, with 10 of 10 the right way; mark met); 6% for the splittings at K between the layers of WSe₂ (2 values; 36% in changes between like cases, with 1 of 1 the right way; mark met); 7% for bilayers' shear modes (10 values, mostly too low; 29% in changes between like cases, with 4 of 4 the right way; mark met); 6% for their breathing modes (7 values, mostly too low; 48% in changes between like cases, with 5 of 5 the right way; mark met); 51% for a shear wall's width in WS₂ (Weston et al., arXiv:1911.12664, who don't define it; 1 value, too high; mark missed); 0.3% for hexagonal layers' lattice constants, against their bulk crystals' (11 values, mostly too high; 2.2% in changes between like cases, with 53 of 53 the right way; mark met); 1.6% for the distances between layers' middles, against their bulk crystals' (13 values, mostly too high; 3.4% in changes between like cases, with 67 of 67 the right way; mark met). The marks are our own, and were set beforehand.", "Barriers and binding energies weren't checked against measurements. In an early sample of these bilayers, the bridge's energy differs from the RPA's by 6% (40 cases, and 30% at worst) in r²SCAN+rVV10, and by 77% (40 cases, mostly above, and 124% at worst) in HSE06-D3(BJ). Neither the RPA nor HSE06-D3(BJ) has its own spacings, on which that energy depends steeply.", "The LDA has no long-range dispersion. Its binding energies in an early sample of bilayers differ from r²SCAN+rVV10's by 34% (144 cases, mostly below, and 50% at worst).", "In an early sample, Quantum ESPRESSO differs from VASP by 7% (47 cases, mostly below, and at worst −9.9 against +1.9 mV) in the step, and 11% (56 cases, mostly below, and 18% at worst) in the bridge's energy. Each such percentage is the sum of the differences' sizes over the sum of the values'. A later case can differ by more than the sample's worst.", "A Janus layer's own step differs between the codes through Quantum ESPRESSO's potentials, which were made for PBE. In one MoSSe layer its step is 11% under VASP's with PseudoDojo's and 5% over with SG15's, while harder potentials move VASP's by under 2%.", "Band edges and gaps weren't checked against measurements. These methods' gaps, HSE06's included, are usually under a free layer's quasiparticle gap."], "layers_from_the_bottom": [{"layer": "WSSe (Se–W–S from the bottom)", "structure": "trigonal prismatic (H)", "r²SCAN+rVV10": {"own_lattice_constant_A": 3.237, "strain_percent": -2.0, "size_of_its_own_step_V": 0.736}}, {"layer": "WSSe (S–W–Se from the bottom)", "structure": "trigonal prismatic (H)", "r²SCAN+rVV10": {"own_lattice_constant_A": 3.237, "strain_percent": -2.0, "size_of_its_own_step_V": 0.736}}], "symmetry": "The two hollow stackings are each other's mirror images, with the same energy and opposite dipoles. So only the first is listed, and the bridge and the eclipsed stacking have no vertical dipole.", "lattice_constant_A": {"r²SCAN+rVV10": 3.172, "rev-vdW-DF2": 3.169, "optB86b-vdW": 3.167, "LDA": 3.127}, "binding_energy_in_the_lower_hollow_meV_per_A2": {"r²SCAN+rVV10": 22.18, "LDA": 12.45}, "stackings": {"first hollow": {"sites": "AbA BcB", "spacing_A": {"r²SCAN+rVV10": 3.121, "rev-vdW-DF2": 3.035, "optB86b-vdW": 3.055, "LDA": 2.92}, "potential's_step_mV": {"r²SCAN+rVV10": -58.1, "rev-vdW-DF2": -66.8, "optB86b-vdW": -62.8, "LDA": -87.6, "HSE06-D3(BJ)": -52.2}, "upward_force_left_on_the_upper_layer_eV_per_A_per_cell": {"HSE06-D3(BJ)": -0.145}, "electrons_moved_up_1e12_per_cm2": {"r²SCAN+rVV10": [1.78]}, "rise_of_the_mean_potential_at_the_atoms_between_the_layers_mV": {"r²SCAN+rVV10": -57.1, "rev-vdW-DF2": -65.4, "rev-vdW-DF2 with spin–orbit coupling": -65.1, "optB86b-vdW": -61.3, "LDA": -85.3, "HSE06": -51.5}, "shear_mode_of_rigid_layers_per_cm": {"r²SCAN+rVV10": 15.3, "rev-vdW-DF2": 16.3, "optB86b-vdW": 15.9, "LDA": 18.2}, "breathing_mode_of_rigid_layers_per_cm": {"r²SCAN+rVV10": 26.8, "rev-vdW-DF2": 27.6, "optB86b-vdW": 27.0, "LDA": 27.6}, "gap_eV": {"r²SCAN+rVV10": 1.406, "rev-vdW-DF2": 1.181, "rev-vdW-DF2 with spin–orbit coupling": 1.054, "optB86b-vdW": 1.215, "LDA": 1.063, "HSE06": 1.848}, "valence_and_conduction_edges_against_the_vacuum_above_eV": {"r²SCAN+rVV10": [-4.908, -3.502], "rev-vdW-DF2": [-4.902, -3.721], "rev-vdW-DF2 with spin–orbit coupling": [-4.878, -3.825], "optB86b-vdW": [-4.873, -3.658], "LDA": [-4.852, -3.789], "HSE06": [-5.106, -3.259]}, "their_places": {"r²SCAN+rVV10": ["Γ, with 48% and 52% on the layers from the bottom", "0.53 of the way from Γ to K, with 60% and 40% on the layers from the bottom"], "rev-vdW-DF2 with spin–orbit coupling": ["Γ, with 47% and 53% on the layers from the bottom", "0.53 of the way from Γ to K, with 62% and 38% on the layers from the bottom"], "HSE06": ["Γ, with 48% and 52% on the layers from the bottom", "0.53 of the way from Γ to K, with 59% and 41% on the layers from the bottom"]}, "splitting_of_the_top_two_filled_levels_at_K_meV": {"r²SCAN+rVV10": 62.0, "rev-vdW-DF2": 71.0, "rev-vdW-DF2 with spin–orbit coupling": 71.0, "optB86b-vdW": 66.0, "LDA": 94.0, "HSE06": 56.0}}, "bridge": {"sites": "midway between the hollows", "energy_over_the_first_hollow_meV_per_cell": {"r²SCAN+rVV10": 13.99, "LDA": 17.87, "HSE06-D3(BJ)": 26.03}, "spacing_A": {"r²SCAN+rVV10": 3.222, "LDA": 3.064}, "upward_force_left_on_the_upper_layer_eV_per_A_per_cell": {"HSE06-D3(BJ)": -0.135}}, "eclipsed": {"sites": "AbA AbA", "energy_over_the_first_hollow_meV_per_cell": {"r²SCAN+rVV10": 67.03, "optB86b-vdW": 67.13, "LDA": 65.11, "HSE06-D3(BJ)": 127.07}, "spacing_A": {"r²SCAN+rVV10": 3.705, "rev-vdW-DF2": 3.628, "optB86b-vdW": 3.634, "LDA": 3.663}, "upward_force_left_on_the_upper_layer_eV_per_A_per_cell": {"HSE06-D3(BJ)": -0.112}}}, "sliding_between_the_hollows": {"change_in_the_step_from_the_first_to_the_second_mV": {"r²SCAN+rVV10": 116.3, "rev-vdW-DF2": 133.6, "optB86b-vdW": 125.5, "LDA": 175.2, "HSE06-D3(BJ)": 104.4}, "half_the_change_in_polarisation_pC_per_m": {"r²SCAN+rVV10": 0.515, "rev-vdW-DF2": 0.592, "optB86b-vdW": 0.556, "LDA": 0.775, "HSE06-D3(BJ)": 0.462}, "methods_agree_on_that_change's_sign": "yes", "barrier_from_the_lower_hollow_meV_per_cell": {"r²SCAN+rVV10": 13.99, "LDA": 17.87}, "barrier_from_the_lower_hollow_meV_per_A2": {"r²SCAN+rVV10": 1.606, "LDA": 2.111}, "largest_shear_stress_out_of_the_lower_hollow_MPa": {"r²SCAN+rVV10": 442.0, "optB86b-vdW": 471.0, "LDA": 600.0}}, "lone_wall_between_opposite_domains": {"model": "These are worked out from each method's sliding curve and the layer's stiffness, by the continuum Frenkel–Kontorova model of two flat sheets that share the strain, and not from a cell with a wall in it. A shear wall runs along the slip, and a tensile one across it. The width is the slip over its steepest gradient.", "layer's_C11_and_C12_N_per_m": {"r²SCAN+rVV10": [168.5, 33.7], "rev-vdW-DF2": [160.3, 30.1], "optB86b-vdW": [161.3, 30.4], "LDA": [170.2, 30.9]}, "shear_wall's_energy_eV_per_nm": {"r²SCAN+rVV10": 1.003, "rev-vdW-DF2": 1.047, "optB86b-vdW": 1.021, "LDA": 1.17}, "shear_wall's_width_nm": {"r²SCAN+rVV10": 4.69, "rev-vdW-DF2": 4.35, "optB86b-vdW": 4.48, "LDA": 4.1}, "tensile_wall's_energy_eV_per_nm": {"r²SCAN+rVV10": 1.586, "rev-vdW-DF2": 1.642, "optB86b-vdW": 1.603, "LDA": 1.829}, "tensile_wall's_width_nm": {"r²SCAN+rVV10": 7.41, "rev-vdW-DF2": 6.83, "optB86b-vdW": 7.03, "LDA": 6.4}}, "r²SCAN+rVV10_along_the_long_diagonal": {"shift_from_the_eclipsed_stacking_A": [0.0, 0.916, 1.831, 2.289, 2.747], "energy_meV_per_cell": [67.03, 42.14, 0.0, 7.94, 13.99], "spacing_A": [3.705, 3.461, 3.121, 3.179, 3.222], "potential's_step_mV": [0.0, -9.5, -58.1, -37.3, 0.0]}, "r²SCAN+rVV10_structure_in_the_first_hollow": {"cell_A": [[2.747, -1.586, 0.0], [2.747, 1.586, 0.0], [0.0, 0.0, 24.0]], "fractional_positions": {"Se": "0.0000 0.0000 0.2983; 0.3333 0.3333 0.7017", "W": "0.3333 0.3333 0.3702; 0.6667 0.6667 0.6298", "S": "0.0000 0.0000 0.4350; 0.3333 0.3333 0.5650"}}, "run_times": ["r²SCAN+rVV10 relaxation in VASP, 8 runs (3 to 6 atoms): 51 to 248 s each on 8 vCPUs (AMD EPYC, Intel Xeon).", "r²SCAN+rVV10 relaxation in VASP, 4 runs (6 atoms): 184 to 390 s each on 16 vCPUs (AMD EPYC).", "r²SCAN+rVV10 single point and bands in VASP (6 atoms): 117 s on 16 vCPUs (AMD EPYC).", "r²SCAN+rVV10 single points in VASP (6 atoms): 653 s on 8 vCPUs (AMD EPYC).", "rev-vdW-DF2 relaxation in VASP, 10 runs (3 to 6 atoms): 45 to 153 s each on 8 vCPUs (AMD EPYC, Intel Xeon).", "rev-vdW-DF2 single point and bands in VASP (6 atoms): 121 s on 8 vCPUs (AMD EPYC).", "rev-vdW-DF2 single point and bands with spin–orbit coupling in VASP (6 atoms): 229 s on 16 vCPUs (Intel Xeon).", "rev-vdW-DF2 single points in VASP (6 atoms): 176 s on 8 vCPUs (Intel Xeon).", "optB86b-vdW relaxation in VASP, 10 runs (3 to 6 atoms): 32 to 157 s each on 8 vCPUs (AMD EPYC, Intel Xeon).", "optB86b-vdW single point and bands in VASP (6 atoms): 90 s on 8 vCPUs (AMD EPYC).", "optB86b-vdW single points in VASP (6 atoms): 189 s on 8 vCPUs (AMD EPYC).", "LDA relaxation in VASP, 10 runs (3 to 6 atoms): 25 to 177 s each on 8 vCPUs (AMD EPYC, Intel Xeon).", "LDA single point and bands in VASP (6 atoms): 54 s on 8 vCPUs (Intel Xeon).", "LDA single points in VASP (6 atoms): 130 s on 8 vCPUs (Intel Xeon).", "HSE06-D3(BJ) single point in VASP, 3 runs (6 atoms): 433 to 972 s each on 32 vCPUs (AMD EPYC, Intel Xeon).", "r²SCAN+rVV10 single points with spin in VASP (6 atoms): 433 s on 8 vCPUs (AMD EPYC).", "r²SCAN+rVV10 single points of the layers, together and alone, in VASP (6 atoms): 273 s on 8 vCPUs (AMD EPYC)."]}